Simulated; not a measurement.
{"formula": "CuNb3O8", "space_group": "P2_1/c", "property": "relaxed structure and ground state", "method": {"name": "r²SCAN+D3", "program": "dft", "in_general": "The crystal is relaxed with density functional theory in a plane-wave PAW code, using r²SCAN+D3, with spin. That is r²SCAN, a meta-GGA functional, with the D3(BJ) correction for dispersion forces. DFT starts from a learned potential's guess (PET-MAD or PET-OMat) where that lies near the starting structure, and from the starting structure too where the guess goes far. A few collinear magnetic orders are tried wherever a moment survives, and the relaxation keeps the starting symmetry unless such an order lowers it. All this is at 0 K, for perfectly ordered crystals, without zero-point energy, spin–orbit coupling or a Hubbard U. D3 adds an attraction between pairs of atoms, whose strength goes by their elements and their numbers of neighbours. It is used with Becke–Johnson damping and without its three-body term. D4 has one, but its pair terms differ too, since they depend on charges and have other fitted numbers. In the binding between layers, chains or molecules, that difference outweighed the triples in about half of 38 crystals that we compared. For some elements the pairs' strength can change abruptly with the number of neighbours, which put steps of up to 75 meV per atom in the energies of their measured crystals as we scaled the cells. Such steps turned up with Cr, Mn, Fe, Co, Ni, Ge, Mo, Tc, Ru, Pd, In, Sn, W, Re, Tl and Pb, though seldom with some of them.", "caveats": ["r²SCAN binds monovalent Cu in oxides too weakly against divalent Cu and the metal, by about 0.1 eV for each Cu atom in our test against measurement. So it makes Cu₂O unstable against CuO and Cu, though the real one is stable."]}, "notes": ["r²SCAN binds monovalent Cu in oxides too weakly against divalent Cu and the metal, by about 0.1 eV for each Cu atom in our test against measurement. So it makes Cu₂O unstable against CuO and Cu, though the real one is stable."], "structure": {"cell": {"a": 7.488, "b": 5.036, "c": 15.252, "beta": 107.43}, "sites": [["Cu", "4e", 0.243, 0.2448, 0.0807], ["Nb", "4e", 0.0164, 0.7467, 0.1643], ["Nb", "4e", 0.2474, 0.751, 0.4243], ["Nb", "4e", 0.4903, 0.2389, 0.3321], ["O", "4e", 0.0044, 0.0714, 0.0983], ["O", "4e", 0.086, 0.579, 0.7847], ["O", "4e", 0.1474, 0.0754, 0.4534], ["O", "4e", 0.2359, 0.6028, 0.1554], ["O", "4e", 0.2764, 0.0765, 0.8449], ["O", "4e", 0.3518, 0.602, 0.5389], ["O", "4e", 0.4146, 0.0736, 0.2174], ["O", "4e", 0.4597, 0.5732, 0.8998]], "relaxed_in": "r²SCAN+D3", "starting_structure": "a calculated one from the Materials Project", "before_relaxation": {"space_group": "P2_1/c", "cell": {"a": 7.662, "b": 5.101, "c": 15.563, "beta": 107.17}, "sites": [["Cu", "4e", 0.2339, 0.2418, 0.0778], ["Nb", "4e", 0.0171, 0.7404, 0.1649], ["Nb", "4e", 0.2486, 0.7458, 0.4241], ["Nb", "4e", 0.492, 0.2355, 0.3327], ["O", "4e", 0.0027, 0.067, 0.0993], ["O", "4e", 0.0844, 0.585, 0.784], ["O", "4e", 0.1484, 0.0722, 0.4522], ["O", "4e", 0.2338, 0.5978, 0.1534], ["O", "4e", 0.2803, 0.0804, 0.8453], ["O", "4e", 0.348, 0.5996, 0.5389], ["O", "4e", 0.4165, 0.0695, 0.2192], ["O", "4e", 0.4578, 0.5749, 0.9]]}}, "values": {"volume_Å3_per_atom": 11.43, "density_g_per_cm3": 5.69, "formation_energy_eV_per_atom": -2.574, "band_gap_eV": 0.85, "least_direct_gap_eV": 0.93, "magnetic_order": "none"}, "notes_on_the_results": {"notes": ["Relaxed CuNb₃O₈: space group P2_1/c, 48 atoms in the primitive cell, 11.43 Å³ per atom, 5.69 g/cm³", "Neighbours: Cu has 6 O at 2.07 to 2.34 Å [CuO₆ octahedron, uneven bonds, angles 77 to 104°]. Nb1 has 6 O (5 at 1.84 to 2.06 and 1 at 2.33 Å) [NbO₆ octahedron, uneven bonds, angles 75 to 105°]. Nb2 and Nb3 have 6 O at 1.85 to 2.28 Å [NbO₆ octahedron, uneven bonds, angles 76 to 107°]. O1, O3 and O7 have 2 Nb at 1.87 to 2.06 Å and 1 Cu at 2.07 to 2.27 Å. O2 and O5 have 3 Nb at 1.91 to 2.33 Å. O4 and O6 have 2 Nb (1 at 1.84 to 1.85 and 1 at 2.12 Å) and 1 Cu at 2.11 to 2.14 Å. O8 has 2 Nb at 1.93 and 1.95 Å (135° apart) and 1 Cu at 2.34 Å. The shortest Cu–Nb distance is 3.22 Å and Nb–Nb 3.22 Å.", "Formation energy: −2.574 eV per atom, from fcc Cu (space group Fm-3m), bcc Nb (space group Im-3m) and O₂ molecules.", "Magnetism: no moments. No lower state came from starting with parallel or opposed spins.", "Band gap (r²SCAN+D3): 0.85 eV, indirect, from the zone-boundary point k = (0.5, 0.5, −0.5) to a point near k = (0, 0.25, 0). The least direct gap is 0.93 eV, at a point near k = (0, 0.36, 0). Here k is in the reciprocal axes of the conventional cell."]}, "run_times": {"this_calculation": ["The learned potential PET-MAD, first guess at the structure, which DFT may not use (48 atoms): 20 s on 4 vCPUs (Intel Xeon).", "r²SCAN+D3 single point, 5 runs (48 atoms): from 7 s (24 k-points, light settings) to 58 s (18 k-points, spin-polarised) on 16 vCPUs (AMD EPYC), summing to 2.9 min.", "r²SCAN+D3 relaxation (48 atoms, 36 k-points, 7 steps): 21 s on 16 vCPUs (AMD EPYC).", "r²SCAN+D3 single point with band energies, 2 runs (48 atoms, 48 k-points): 37 s (bands at 103 k-points) and 41 s (bands at 59 k-points) on 16 vCPUs (AMD EPYC).", "s-dftd3, D3 dispersion energies at several volumes (48 atoms): 2 s on 4 vCPUs (AMD EPYC).", "Together these used 73 vCPU-minutes."]}}